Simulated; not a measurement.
{"kind": "the pinning of a ferroelectric domain wall by a point defect", "material": "HfO₂", "phase": "the polar orthorhombic phase (Pca2₁), with its long axis a, its polar and spacer layers of oxygen stacked along b, and its polar axis c. Its non-polar parent is taken as the cubic fluorite", "condition": "on its own relaxed lattice", "wall": "180° wall on (100), with the tetragonal pattern kept and the polar layers in register", "domains": "B is A under the operation (−a,b,−c) about a cation's site of the cubic fluorite. The tetragonal pattern is the oxygen columns' alternating shift along a.", "route": "As the wall moves, each oxygen stays within its own tetrahedron of cations.", "defect": "La in place of Hf, with a charge of −1", "site": "at (0.5, 0, 0.5) of the non-polar parent's cell", "method": "Plane-wave PAW DFT at 0 K, with no applied field and no zero-point energy, in our DFT code, whose builds are named with the runs below. The main method is r²SCAN+rVV10, on whose forces the structures were relaxed. The periodic cell has 192 sites and two walls, and is 42 Å long. Its vectors are held at the clean cell's, midway through a step. The defect repeats every 7.1 Å along the wall, one to 51 Å², and every energy is for that area. A uniform background balances its charge, with no correction. Its images make a charged sheet, whose field can attract a wall that is more polarisable than a domain. One wall was put at 6 places, 2.6 Å apart. At each, the defect began on its own site, wherever the switching had carried that, and its diffusion wasn't searched. Deep in a domain the defect lies 11.8 Å or more from either wall. Each time DFT relaxed it, the learned potential PET-MAD then relaxed 11 shaken copies, and DFT tried the lowest other forms that it found, and those from the wall's other places, if any. PET-MAD also relaxed up to 10 starts each time with one nearby oxygen moved by about 1 Å. DFT tried up to three low forms from those, and any like forms from the other places, short of a hop, which lowered none of the structures. A wall's stated distance leaves out any slide or lean of under a fifth of a step. At its lowest place, the host's moves and any empty site count from a clean cell whose wall lies only about there, which can shift them by 0.1 Å or more. A climbing elastic band joins each place to the next. It began on the clean wall's path, and on another too where PET-MAD found a lower one from other orders of the moving rows. The values in r²SCAN, PBEsol, LDA and HSE06 are single points on the main method's structures, stretched to each one's own lattice, which tend to agree better than separate relaxations would. Our DFT code's energies are on a shifted 2×2×1 k-mesh, at a cutoff of 540 eV (510 in HSE06). Its search for lower electronic states was on for each of those points, which were closed shells, without spin.", "numerical_checks": "For 55 cases in AlN, GaN and ZnO, a cell of 1.5 or 2 times the area, with longer columns, changed 54 bindings by 0.012 eV on average (7% of their mean size, and 0.15 eV at most, though some under 0.04 eV rose by half or more), and one by 0.22 eV, or 46% (GaN's N vacancy with a charge of +3, which took another form in the wider cell). But the barrier through the defect, less the clean wall's, fell in 46 of the 47 that have one, on average by about 100% of its mean size, and in nine enough to change its sign. For three defects in PbTiO₃, at 2.25 times the area, those two changes were 27% and 87%. For six at HfO₂'s Pbca wall, at twice the area, they were 7% and 104%, and for a charged vacancy the second changed sign. At another of HfO₂'s (010) walls three bindings fell by 8 to 38%, most for a charged vacancy that had held the wall partway through a step. So barriers, and such bindings, hold only for the cell that is named. Other walls of fluorites, and the niobates, hadn't been compared so. In 16 cases VASP's bindings on the same structures differed by 4% on average. Three times as many shaken copies changed none of 15 defects in AlN, HfO₂ and PbTiO₃ by over 1 meV, but shakes can miss a lower form altogether. Only fluorites can have had such starts, and the method says if they did. ", "series": ["The 180° wall on (100), with the tetragonal pattern kept and the polar layers in register, moving so that each oxygen stays within its own tetrahedron of cations, in HfO₂, on its own relaxed lattice, with a defect at (0.5, 0, 0.5) of the non-polar parent's cell, in a supercell of 192 sites, changing the defect", "The 180° wall on (100), with the tetragonal pattern kept and the polar layers in register, moving so that each oxygen stays within its own tetrahedron of cations, with La in place of a cation, with a charge of −1, at (0.5, 0, 0.5) of the non-polar parent's cell, in a supercell of 192 sites, changing the crystal"], "lab_check": "No measured wall energy, barrier or binding energy was found for HfO₂ or ZrO₂, so these values are unchecked. Of the first twelve 180° walls calculated in Hf₀.₅Zr₀.₅O₂, the main method's lowest is the one that is locally Pbca, which is the one that has been imaged (PMC8814215). That is a weak test, since earlier calculations agree. A preprint's line scans find more La at two of HfO₂'s walls than in the domains (arXiv:2603.15041), and our mark, set beforehand, was that La paired with a vacancy binds by over 0.05 eV at more than half of the walls. It does so at four of the six that were calculated, one of them by only 0.07 eV, and the other two give no binding, since the vacancy hops. That too is weak, as it tests only a sign, and our rule for telling a hop was settled after those runs.", "doubts": ["A free wall's step shifts one domain by 0.7 Å against the other. The fixed cell hinders that, which favours places midway through a step.", "Some of these results are doubtful; see the notes after them."], "frame": "The wall lies in the xy plane, with the domain A above it and B below, and a step moves it upwards, so that B grows. From the non-polar parent, A's cations are shifted against its anions towards +x, and B's towards −x, and at a 90° wall both towards +z as well. A row is a line of atoms along x.", "meanings": "The binding energy is how far the lowest of the wall's places lies below the defect deep in the domain that it prefers. It's about zero or negative for a defect that repels the wall. The highest climb is the largest rise from any place to a later one as the wall passes, where steps beyond those calculated are taken to have the clean barrier.", "binding_energy_eV": {"r²SCAN+rVV10": 0.074, "r²SCAN": 0.089, "PBEsol": 0.078, "LDA": 0.068, "HSE06": 0.09}, "energy_deep_in_B_less_that_deep_in_A_eV": {"r²SCAN+rVV10": -0.004, "r²SCAN": -0.003, "PBEsol": -0.001, "LDA": -0.002, "HSE06": -0.003}, "clean_wall's_barrier_eV": {"r²SCAN+rVV10": 0.308, "r²SCAN": 0.321, "PBEsol": 0.321, "LDA": 0.316, "HSE06": 0.337}, "barrier_of_the_step_through_the_defect_upwards_and_downwards_eV": {"r²SCAN+rVV10": [0.019, 0.017], "r²SCAN": [0.016, 0.014], "PBEsol": [0.031, 0.032], "LDA": [0.03, 0.032], "HSE06": [0.017, 0.015]}, "highest_climb_to_pass_the_defect_upwards_and_downwards_eV": {"r²SCAN+rVV10": [0.405, 0.408], "r²SCAN": [0.412, 0.413], "PBEsol": [0.402, 0.401], "LDA": [0.397, 0.399], "HSE06": [0.428, 0.43]}, "agreement": "The methods agree on the sign of the defect's binding energy to the wall, and span 24% of the largest value. The methods agree on the sign of the barrier of the step through the defect, as the mean of its two directions, less the clean wall's, and span 11% of the largest value. The methods agree on the sign of the highest climb to pass the defect, in the harder direction, less the clean wall's barrier, and span 19% of the largest value.", "as_the_wall_passes": {"states": ["defect deep in A", "wall 6.6 Å below the defect", "top of band 1", "wall 3.9 Å below the defect", "top of band 2", "wall 1.3 Å below the defect", "top of band 3", "wall 1.3 Å above the defect", "top of band 4", "wall 3.9 Å above the defect", "top of band 5", "wall 6.5 Å above the defect", "defect deep in B"], "energies_eV": {"r²SCAN+rVV10": [0.0, 0.032, 0.315, -0.075, 0.33, 0.121, 0.14, 0.123, 0.33, -0.078, 0.315, 0.035, -0.004], "r²SCAN": [0.0, 0.03, 0.321, -0.088, 0.319, 0.107, 0.123, 0.11, 0.319, -0.092, 0.32, 0.033, -0.003], "PBEsol": [0.0, 0.028, 0.322, -0.077, 0.318, 0.099, 0.13, 0.098, 0.318, -0.08, 0.322, 0.031, -0.001], "LDA": [0.0, 0.029, 0.322, -0.069, 0.328, 0.103, 0.133, 0.101, 0.328, -0.071, 0.323, 0.031, -0.002], "HSE06": [0.0, 0.026, 0.33, -0.088, 0.321, 0.085, 0.102, 0.088, 0.32, -0.093, 0.328, 0.028, -0.003]}}, "in_r²SCAN+rVV10": {"clean_wall_energy_mJ_per_m2": 276, "single_domain": {"lattice_Å": {"a": 5.231, "b": 5.018, "c": 5.043}, "change_of_polarisation_as_the_wall_passes_by_Berry_phases_µC_per_cm2": 108.0}, "deep_in_A": {"La in place of Hf": {"distances_to_the_nearest_counter_ions_Å": [2.21, 2.31, 2.37, 2.4, 2.42, 2.45, 2.45, 3.02], "Bader_charge": 2.14}, "furthest_move_of_a_host_atom": "O, by 0.32 Å"}, "deep_in_B": {"La in place of Hf": {"distances_to_the_nearest_counter_ions_Å": [2.21, 2.31, 2.37, 2.4, 2.42, 2.45, 2.45, 3.02], "Bader_charge": 2.14}, "furthest_move_of_a_host_atom": "O, by 0.33 Å"}, "at_the_lowest_of_the_wall's_places": {"La in place of Hf": {"distances_to_the_nearest_counter_ions_Å": [2.22, 2.31, 2.35, 2.39, 2.42, 2.45, 2.48, 3.01], "Bader_charge": 2.14}, "furthest_move_of_a_host_atom": "O, by 0.32 Å"}}, "from_the_last_filled_level_to_the_first_empty_one_on_the_k-mesh_deep_in_A_deep_in_B_and_at_the_lowest_place_eV": {"about": "The charged sheet bends the bands across this cell, which can narrow these by 1 eV or more, and in a squat cell its images can widen them. So they're neither the crystal's gap nor a lone defect's level.", "r²SCAN+rVV10": [4.22, 4.23, 4.02], "HSE06": [5.33, 5.34, 5.11], "with_the_walls_and_no_defect": {"r²SCAN+rVV10": 4.85, "HSE06": 6.02}}, "structure_in_r²SCAN+rVV10": {"about": "The atoms within 3.9 Å of the defect at the lowest of the wall's places, in Å from it.", "atoms": ["La 0.000 0.000 0.000", "O -0.880 1.804 -0.948", "O 1.318 -1.182 -1.483", "O 2.041 0.944 0.687", "O -1.022 1.088 1.863", "O -1.343 -1.577 1.252", "O -1.358 -1.162 -1.675", "O 1.330 -1.548 1.415", "O 1.673 1.529 -1.975", "O -3.244 0.842 0.569", "Hf -2.548 -0.157 2.355", "Hf 2.453 -2.449 -0.274", "Hf -2.509 -2.412 -0.287", "O -0.669 -3.343 -0.813", "Hf 2.606 -0.118 2.363", "Hf -0.015 -2.444 -2.622", "Hf 2.534 2.606 -0.287", "Hf -0.004 -2.437 2.714", "Hf -2.590 2.569 -0.274", "O -0.741 0.928 -3.475", "Hf -0.064 2.676 -2.583", "Hf -0.043 2.586 2.698", "O 1.337 1.171 3.311", "Hf 2.455 -0.078 -2.933"]}, "notes_on_the_results": {"doubts": ["The clean barrier in this cell is 12% below that of the same wall in its narrowest cell, for equal areas."]}, "run_times": ["r²SCAN+rVV10 relaxation of the unit cell in our DFT code, with starts or steps proposed by the learned potential PET-MAD, and its Berry phases (12 atoms): 73 s on 8 vCPUs (AMD EPYC).", "r²SCAN+rVV10 relaxations and elastic bands of a clean wall in our DFT code, with starts or steps proposed by the learned potential PET-MAD (96 atoms): 3,454 s on 8 vCPUs (AMD EPYC).", "r²SCAN+rVV10 single points in our DFT code, with a search for lower electronic states (96 atoms): 697 s on 8 vCPUs (AMD EPYC).", "r²SCAN+rVV10 relaxations and elastic bands of the clean wall in the defect's cell, in our DFT code, with starts or steps proposed by the learned potential PET-MAD (192 atoms): 2,606 s on 32 vCPUs (AMD EPYC).", "r²SCAN+rVV10 relaxations of the defect with the wall at one place, in our DFT code, with starts or steps proposed by the learned potential PET-MAD, 8 runs (192 atoms): 270 to 668 s each on 16 vCPUs (AMD EPYC, Intel Xeon).", "r²SCAN+rVV10 relaxations in our DFT code, where the defect's forms at the wall's places differed, from each other's (192 atoms): 2,491 s on 16 vCPUs (Intel Xeon).", "a search by the learned potential PET-MAD for forms of the defect with one anion moved far, and r²SCAN+rVV10 relaxations in our DFT code of any low ones, 8 runs: 104 to 264 s each on 16 vCPUs (AMD EPYC, Intel Xeon).", "r²SCAN+rVV10 elastic bands of one step of the wall, in our DFT code, with starts or steps proposed by the learned potential PET-MAD, 5 runs (192 atoms): 1,665 to 3,184 s each on 16 vCPUs (AMD EPYC, Intel Xeon).", "r²SCAN+rVV10 single points in our DFT code, with a search for lower electronic states, 2 runs (192 atoms): 1,169 to 9,492 s each on 16 vCPUs (AMD EPYC, Intel Xeon).", "r²SCAN relaxation of the unit cell in our DFT code, with starts or steps proposed by the learned potential PET-MAD, and its Berry phases (12 atoms): 61 s on 8 vCPUs (AMD EPYC).", "r²SCAN single points in our DFT code, with a search for lower electronic states, 2 runs (192 atoms): 1,146 to 4,847 s each on 16 vCPUs (AMD EPYC).", "PBEsol relaxation of the unit cell in our DFT code, with starts or steps proposed by the learned potential PET-MAD, and its Berry phases (12 atoms): 63 s on 8 vCPUs (AMD EPYC).", "PBEsol single points in our DFT code, with a search for lower electronic states, 2 runs (192 atoms): 296 to 935 s each on 16 vCPUs (AMD EPYC, Intel Xeon 6975P-C).", "LDA relaxation of the unit cell in our DFT code, with starts or steps proposed by the learned potential PET-MAD, and its Berry phases (12 atoms): 55 s on 8 vCPUs (AMD EPYC).", "LDA single points in our DFT code, with a search for lower electronic states, 2 runs (192 atoms): 282 to 744 s each on 16 vCPUs (AMD EPYC).", "HSE06 relaxation of the unit cell in our DFT code, with starts or steps proposed by the learned potential PET-MAD (12 atoms): 63 s on 8 vCPUs (AMD EPYC).", "HSE06 single points in our DFT code, with a search for lower electronic states (192 atoms): 195 s on one H100.", "HSE06 single points in our DFT code, with a search for lower electronic states (192 atoms): 18,755 s on 32 vCPUs (Intel Xeon)."]}